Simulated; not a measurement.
{"formula": "Ba4Te3S", "space_group": "Pmmm", "property": "relaxed structure and formation energy", "method": {"name": "r²SCAN+rVV10", "program": "dft"}, "notes": ["A learned potential took the relaxation's first steps, and DFT finished it. No distortion of lower symmetry was looked for, except any that an order of spins or orbitals brings, so the crystal may be unstable against one.", "The values with spin–orbit coupling rest on a further run, with no atom moved. All the others leave it out.", "The hull is built from a list of measured and predicted phases of these elements, in the same method. Most of those were relaxed by a learned potential and then loosely by DFT, which in a few left the potential's cell as it was.", "A label such as Ba1 counts that element's sites, in the structure's order.", "The formation energy is relative to bcc Ba, trigonal Te and orthorhombic S₈.", "The gap in r²SCAN+rVV10 is typically 20 to 30% too narrow, by our tests.", "With spin–orbit coupling a gap in r²SCAN+rVV10 is usually too narrow, so it needn't be nearer the real one than the gap without."], "structure": {"cell": {"a": 4.831, "b": 6.895, "c": 9.742}, "sites": [["Ba", "1a", 0, 0, 0], ["Ba", "1c", 0, 0, 0.5], ["Ba", "2t", 0.5, 0.5, 0.2701], ["Te", "1e", 0, 0.5, 0], ["Te", "2s", 0.5, 0, 0.2527], ["S", "1g", 0, 0.5, 0.5]], "relaxed_in": "r²SCAN+rVV10", "before_relaxation": {"source": "a calculated one from the Open Quantum Materials Database", "space_group": "Pmm2", "cell": {"a": 4.887, "b": 9.834, "c": 6.966}, "sites": [["Ba", "1a", 0, 0, 0], ["Ba", "1b", 0, 0.5, 0.0068], ["Ba", "2h", 0.5, 0.2701, 0.4999], ["Te", "1a", 0, 0, 0.4998], ["Te", "2h", 0.5, 0.2529, 0.9994], ["S", "1b", 0, 0.5, 0.4944]]}}, "values": {"formation_energy_eV_per_atom": -2.157, "energy_above_hull_meV_per_atom": 41, "cohesive_energy_eV_per_atom": 4.59, "band_gap_eV": 1.85, "gap_is_direct": false, "least_direct_gap_eV": 1.86, "density_g_per_cm3": 4.93, "volume_Å3_per_atom": 40.56, "magnetic_order": "none", "formation_energy_with_spin_orbit_eV_per_atom": -2.152, "band_gap_with_spin_orbit_eV": 1.64, "least_direct_gap_with_spin_orbit_eV": 1.65, "dimensions_of_bonding": 3, "is_polar": false, "nearest_neighbours_Å": {"Ba–S": 3.29, "Ba–Te": 3.41}, "neighbours": {"Ba1": "6 Te at 3.45 Å [BaTe₆ octahedron]", "Ba2": "4 Te at 3.41 Å and 2 S at 3.45 Å [BaTe₄S₂ octahedron]", "Ba3": "2 S at 3.29 Å and 4 Te (2 at 3.45 and 2 at 3.57 Å) [BaS₂Te₄ octahedron, angles 85 to 94°]", "Te1": "6 Ba (2 at 3.45 and 4 at 3.57 Å)", "Te2": "6 Ba (2 at 3.41 and 4 at 3.45 Å)", "S": "6 Ba (4 at 3.29 and 2 at 3.45 Å)"}, "lowest_mixture_of_other_formulas": [{"formula": "BaTe", "space_group": "Fm-3m", "share_of_atoms": 0.75, "formation_energy_eV_per_atom": -2.114, "structure_is_from": "the Materials Project"}, {"formula": "BaS", "space_group": "Fm-3m", "share_of_atoms": 0.25, "formation_energy_eV_per_atom": -2.448, "structure_is_from": "the Materials Project"}], "energy_above_that_mixture_meV_per_atom": 41}, "notes_on_the_results": {"notes": ["The crystal's relaxation began in space group Pmm2 with 8 atoms in the primitive cell, and ended within 0.03 Å of the higher symmetry of space group Pmmm.", "Through its 6 Te, Ba1 shares edges with 12 Ba, and corners with 6 Ba (Ba–Te–Ba 179 to 180°). Through their 4 Te and 2 S, Ba2 and Ba3 each share edges with 12 Ba, and corners with 6 Ba (Ba–Te/S–Ba 174 to 180°).", "Another structure of this formula, one from Alexandria in space group P2/c, lies 9 meV per atom below the crystal. That structure has a formation energy of −2.166 eV per atom and 40.8 Å³ per atom, and is listed with 16 atoms in its primitive cell. On its own mesh of k-points, that structure's gap is 1.9 eV in r²SCAN+rVV10.", "No moments survive from a start with parallel spins.", "The band gap is indirect, from Γ to the zone-boundary point k = (0.5, 0, 0). The least direct gap lies at Γ. Here k is in the reciprocal axes of the conventional cell."], "on_the_method": {"known_error": "On compounds with a large volume per atom in our tests, it missed measured formation enthalpies by 0.06 eV per atom and volumes by 1.7% on average. Its competing phases and elements may have used any of our builds. Put on one zero, their energies agreed within 0.13 meV per atom in nine of ten, but about one magnetic run in fifty ended in another state."}}, "run_times": {"relaxation_and_ground_state": ["The learned potential PET-MAD, first guess at the structure, which DFT may not use (8 atoms): 13 s on 4 vCPUs (AMD EPYC).", "r²SCAN+rVV10 single point, 2 runs (8 atoms): 9 s (16 k-points) and 22 s (36 k-points, spin-polarised) on 4 vCPUs (AMD EPYC).", "r²SCAN+rVV10 relaxation (8 atoms, 36 k-points, 6 steps): 26 s on 4 vCPUs (AMD EPYC).", "r²SCAN+rVV10 relaxation (8 atoms, 120 k-points, 3 steps): 12 s on 16 vCPUs (AMD EPYC).", "r²SCAN+rVV10 single point with band energies (8 atoms, 36 k-points, bands at 54 k-points): 9 s on 16 vCPUs (AMD EPYC).", "r²SCAN+rVV10 single point with band energies (8 atoms, 36 k-points, bands at 18 k-points): 12 s on 4 vCPUs (AMD EPYC).", "r²SCAN+rVV10+SOC single point with band energies, 2 runs (8 atoms, 16 k-points): 10 s (bands at 12 k-points) and 16 s (with a search for the band edges over many further k-points) on 16 vCPUs (AMD EPYC).", "Together these used 18 vCPU-minutes."]}}